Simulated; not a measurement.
{"formula": "NbW5Mo2", "space_group": "I4/mmm", "property": "relaxed structure and formation energy", "method": {"name": "r²SCAN", "program": "dft", "known_error": "On alloys and other crystals with few anions or none in our tests, it missed measured formation enthalpies by 0.05 eV per atom and volumes by 1.5% on average. Its competing phases and elements may have used any of our builds. Put on one zero, their energies agreed within 0.13 meV per atom in nine of ten, but about one magnetic run in fifty ended in another state."}, "notes": ["A learned potential took the relaxation's first steps, and DFT finished it. No distortion of lower symmetry was looked for, except any that an order of spins or orbitals brings, so the crystal may be unstable against one.", "The values with spin–orbit coupling rest on a further run, with no atom moved. All the others leave it out.", "The hull is built from a list of measured and predicted phases of these elements, in the same method. Most of those were relaxed by a learned potential and then loosely by DFT, which in a few left the potential's cell as it was.", "In our tests the cohesive energies of 22 transition metals missed by 0.4 eV per atom on average, and a compound carries its elements' errors in proportion.", "The states at the Fermi level are averaged over about 0.1 eV.", "A label such as W1 counts that element's sites, in the structure's order.", "The formation energy is relative to bcc Nb, bcc W and bcc Mo.", "Our list of phases has no other structure of this formula, so none was compared."], "structure": {"cell": {"a": 6.355, "c": 6.356}, "sites": [["Nb", "2a", 0, 0, 0], ["W", "2b", 0, 0, 0.5], ["W", "8f", 0.25, 0.25, 0.25], ["Mo", "4c", 0, 0.5, 0]], "relaxed_in": "r²SCAN", "before_relaxation": {"source": "a calculated one from the Alexandria database", "space_group": "I4/mmm", "cell": {"a": 6.382, "c": 6.4}, "sites": [["Nb", "2a", 0, 0, 0], ["W", "2b", 0, 0, 0.5], ["W", "8f", 0.25, 0.25, 0.25], ["Mo", "4c", 0, 0.5, 0]]}}, "values": {"formation_energy_eV_per_atom": -0.029, "energy_above_hull_meV_per_atom": 24, "cohesive_energy_eV_per_atom": 7.22, "band_gap_eV": 0.0, "states_at_fermi_level_per_eV_per_atom": 0.42, "unenhanced_sommerfeld_coefficient_mJ_per_K2_per_mol_of_atoms": 0.99, "density_g_per_cm3": 15.58, "volume_Å3_per_atom": 16.04, "magnetic_order": "none", "formation_energy_with_spin_orbit_eV_per_atom": -0.021, "band_gap_with_spin_orbit_eV": 0.0, "states_at_fermi_level_with_spin_orbit_per_eV_per_atom": 0.4, "dimensions_of_bonding": 3, "is_polar": false, "nearest_neighbours_Å": {"Nb–W": 2.75, "W–Mo": 2.75, "W–W": 2.75}, "neighbours": {"Nb": "10 W (8 at 2.75 and 2 at 3.18 Å) and 4 Mo at 3.18 Å", "W1": "8 W at 2.75 Å, 4 Mo at 3.18 Å and 2 Nb at 3.18 Å", "W2": "2 Nb at 2.75 Å, 8 W (2 at 2.75 and 6 at 3.18 Å) and 4 Mo at 2.75 Å", "Mo": "10 W (8 at 2.75 and 2 at 3.18 Å), 2 Nb at 3.18 Å and 2 Mo at 3.18 Å"}, "lowest_mixture_of_other_formulas": [{"formula": "Nb2W3Mo4", "space_group": "P-3m1", "share_of_atoms": 0.562, "formation_energy_eV_per_atom": -0.096, "structure_is_from": "Alexandria"}, {"formula": "W", "share_of_atoms": 0.438}], "energy_above_that_mixture_meV_per_atom": 24}, "notes_on_the_results": {"notes": ["The relaxed crystal is itself among the listed phases, one from Alexandria.", "No lower state came from starting with parallel spins."]}, "run_times": {"relaxation_and_ground_state": ["The learned potential PET-MAD, first guess at the structure, which DFT may not use (8 atoms): 10 s on 4 vCPUs (AMD EPYC).", "r²SCAN single point, 5 runs (8 atoms): from 6 s (256 k-points, light settings) to 11 s (9×9×9 k-mesh) on 4 vCPUs (AMD EPYC), summing to 44 s.", "r²SCAN relaxation (8 atoms, 7×7×7 k-mesh, 5 steps): 11 s on 4 vCPUs (AMD EPYC).", "r²SCAN single point with band energies (8 atoms, 7×7×7 k-mesh, bands at 163 k-points): 17 s on 4 vCPUs (AMD EPYC).", "r²SCAN single point with density of states (8 atoms, 6×6×6 k-mesh, 12×12×12 k-mesh for the density of states): 17 s on 4 vCPUs (AMD EPYC).", "r²SCAN+SOC single point with density of states (8 atoms, 6×6×6 k-mesh, 12×12×12 k-mesh for the density of states): 19 s on 16 vCPUs (AMD EPYC).", "Together these used 12 vCPU-minutes."]}}